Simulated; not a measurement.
{"formula": "Mg2GaPN4", "space_group": "Pmn2_1", "property": "point defect", "of": {"defect": "Si on Ga's site"}, "method": {"name": "DD-RSH-CAM supercell at one k-point, with the atoms held where r²SCAN left them after a search in PBEsol, and corrected for its size", "program": "VASP 6.6.1, with our DFT code for the band gap and the permittivities, and pydefect 0.10.1 for the correction", "known_error": "Seventeen donors' levels were 0.19 eV from measured ones on average, but the six deeper than 0.1 eV were 0.4 off and the worst 1.7."}, "notes": ["Charges from +1 to −1 were calculated, in a supercell of 64 atoms whose images lie 9.8 Å apart. There, at one mean-value k-point, away from Γ, VASP relaxed eleven defect structures with PBEsol, and then, with r²SCAN, the best at each charge that the defect held. A relaxation stops, often at its first step in the second functional, once it is predicted to gain under 4 meV more in the first or 8 meV in the second, and that gain is counted. One that runs out of steps may have up to 50 meV left. The size correction (after Kumagai and Oba) uses a static permittivity of 7.3 to 9.7 by axis.", "VASP then ran DD-RSH-CAM on four of the defect's structures and on the perfect cell, with the atoms held. Those are the states that were stable in r²SCAN or might become so, and the hybrid hasn't tested any other charge. The valence-band top is the perfect cell's highest level, moved by r²SCAN's step from its k-point to the true top, and the gap of 4.9 eV is DD-RSH-CAM's by our DFT code. DD-RSH-CAM's share of exact exchange falls from 100% at short range to 23% at long range, which is the inverse of the crystal's electronic permittivity, and is half way between at 0.3 Å.", "Only the nearest neighbours are listed, so longer bonds may be left out.", "The remaining notes are on the crystal's structure and ground state.", "The gap in r²SCAN is typically 20 to 30% too narrow, by our tests."], "caution": "Some of these results are doubtful; see the notes after them.", "values": {"host_band_gap_eV": 4.91, "stable_charges": [1, -1], "further_charges_may_be_stable": true, "transition_levels": [{"charges": "+1/-1", "above_valence_band_eV": 4.01, "below_conduction_band_eV": 0.9}]}, "structure": {"cell": {"a": 6.144, "b": 5.633, "c": 5.075}, "sites": [["Mg", "4b", 0.2479, 0.171, 0], ["Ga", "2a", 0, 0.3542, 0.4933], ["P", "2a", 0, 0.6644, 0.9904], ["N", "2a", 0, 0.3924, 0.1112], ["N", "2a", 0, 0.6553, 0.667], ["N", "4b", 0.2226, 0.8126, 0.089]], "relaxed_in": "r²SCAN", "starting_structure": "a calculated one from the Alexandria database"}, "ground_state": {"method": "r²SCAN", "program": "our DFT code", "energy_above_hull_meV_per_atom": 34, "magnetic_order": "none"}, "notes_on_the_results": {"notes": ["As the Fermi level rises through the gap, the defect's charge goes from +1 to −1. (+1/−1) lies 4.01 eV above the valence-band top and 0.90 eV below the conduction-band bottom. It takes more than one electron at once, but there the charge 0 lies 0.06 eV higher, so near that a negative U isn't shown.", "Counting from the valence-band top, the study from r²SCAN's energies, in HSE06's gap of 4.0 eV, has (+1/0) at 3.07 eV; (0/−1) unsettled at 3.63 eV. That puts (+1/0) 0.98 eV below HSE06's conduction-band bottom. That study's energy at a charge of 0 isn't plain r²SCAN's, whose self-interaction tends to spread a carrier. The trapped electron's energy is taken from its orbital, as calculated in the same structure without that carrier. Not all of that study's levels are settled.", "At a charge of +1, it has 4 N at 1.74 to 1.82 Å, where Ga had 4 N at 1.91 to 2.01 Å. At a charge of −1, it has 4 N at 1.70 to 1.77 Å, where Ga had 4 N at 1.91 to 2.01 Å, and 2 N atoms have moved 0.7 to 0.8 Å towards the defect's site.", "With self-interaction taken out, the study in r²SCAN traps an electron 0.98 eV from the conduction-band bottom, at a charge of 0. Methods can differ by half an eV or more on such a carrier, even on one structure."]}, "run_times": {"this_property": ["Our DFT code, r²SCAN DFPT permittivity and Born charges with their ground state (16 atoms, 54 k-points, further k-points of its own for the field's response): 17 s on 16 vCPUs (AMD EPYC).", "Our DFT code, RPA@r²SCAN dielectric matrix at one q-point with its ground state (16 atoms, 2 k-points, 733 empty bands, 150 eV screening cutoff): 10 s on 16 vCPUs (AMD EPYC).", "Our DFT code, DD-RSH-CAM single point (16 atoms, 36 k-points): 41 s on 16 vCPUs (AMD EPYC).", "Our DFT code, DD-RSH-CAM's screened stand-in single point with band energies (16 atoms, 36 k-points, bands at 1 k-point): 38 s on 16 vCPUs (Intel Xeon).", "Our DFT code, r²SCAN single point (16 atoms, 54 k-points): 19 s on 4 vCPUs (Intel Xeon Platinum 8375C).", "Our DFT code, HSE06 single point with band energies (16 atoms, 36 k-points, bands at 1 k-point): 40 s on 16 vCPUs (AMD EPYC).", "Our DFT code, r²SCAN single point with band energies (16 atoms, 108 k-points, bands at 4 k-points): 10 s on 4 vCPUs (Intel Xeon 6975P-C).", "Our DFT code, r²SCAN DFPT Γ-point phonons, permittivity and Born charges with their ground state (16 atoms, 54 k-points, further k-points of its own for the field's response): 47 s on 16 vCPUs (AMD EPYC).", "pydefect, finite-size charge corrections, 17 runs: 2 to 4 s each on 4 vCPUs (AMD EPYC), summing to 50 s.", "Its runs, timed or not, include those on the perfect crystal, and the semilocal search for the defect's structures."]}}